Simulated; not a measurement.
{"material": "amorphous Al₅₁Si₄₉ oxide", "family": "silicate glasses and oxynitrides", "design": {"base": "Al", "second": "Si", "second_percent": 49, "third": null, "third_percent": 0, "fourth": null, "fourth_percent": 0, "nitrogen": 0}, "nominal_atomic_percent": {"Al": 18.58, "O": 63.57, "Si": 17.85}, "method": "One cell of this glass, which learned potentials quenched from the melt and DFT then relaxed. One cell's values scatter about the glass's. Springs kept the hot anions from pairing. So fast a quench leaves more disorder than a real glass has, and the composition may really crystallise or unmix. VASP then calculated the cells in r²SCAN+rVV10 at one k-point, without spin. A cell counts as relaxed if no force is over 0.15 eV/Å. A learned potential proposes how the ions follow a strain or a field, and directions in which it slides are pinned. That can leave one cell's modulus a fifth too high. The moduli are Voigt's averages, an upper bound. Neighbours are counted within 1.32 times the cation's usual distance to its three nearest anions, and their means are over the cations. The mean bond length averages each kind of bond's median. The formation energy is from the elements' crystals and molecules, whose runs had their own cutoff and k-meshes, with no correction. The electrons' responses are plain r²SCAN's. The spectrum is of independent electrons on a finer mesh, with the empty bands raised by HSE06's shift. Tauc's line is fitted where α is 30,000 to 200,000 per cm, and no gap is given where it ends well below the cells' lowest transitions. The index is at 633 nm, from ε∞ in a finite field, with that spectrum's dispersion.", "check_against_measurements": {"summary": "Against measurements on dense films and bulk glasses of oxides and oxynitrides, this method's mean error, and its root-mean-square error in a change, were: density 1% low and 5% (45 cases); Young's modulus 18% low and 21% (29 cases); index 1% high and 3% (34 cases); dielectric constant κ 3% low and 37% (76 cases); Tauc gap 13% low and 23% (31 cases, and 1 with no value). Over amorphous materials of all sorts, they were 1% high and 2% for 50 bond lengths, and 1% high and 13% for 53 coordination numbers. No formation energy or thermal conductivity was compared.", "properties": {"density": {"bar": "met", "least_change_taken_as_resolved": "12%"}, "Young's modulus": {"bar": "missed, with an error in a change of 21% (23% among films), against a bar of 11% and 64% for predicting no change", "least_change_taken_as_resolved": "26%"}, "refractive index": {"bar": "missed, with an error in a change of 4.1% among films, against a bar of 3.5% and 19% for predicting no change", "least_change_taken_as_resolved": "7%"}, "dielectric constant κ": {"bar": "missed, with an error in a change of 37% (45% among films), against a bar of 15% and 90% for predicting no change", "least_change_taken_as_resolved": "57%"}, "Tauc gap": {"bar": "missed, with an error in a change of 23%, against a bar of 9% and 39% for predicting no change", "least_change_taken_as_resolved": "26%"}, "mean bond length": {"bar": "missed, with an error in a change of 2.7% among films, against a bar of 2% and 22% for predicting no change", "least_change_taken_as_resolved": "4%"}, "mean coordination number": {"bar": "missed, with an error in a change of 13% (15% among films), against a bar of 10% and 69% for predicting no change", "least_change_taken_as_resolved": "17%"}}}, "atoms_in_the_cell": {"Al": 18, "O": 61, "Si": 17}, "density_g_per_cm3": 2.777, "youngs_modulus_gpa": 93.703, "mean_coordination": 4.229, "mean_bond_length_angstrom": 1.725, "formation_energy_ev_per_atom": -3.044, "static_dielectric_constant": 6.348, "refractive_index": 1.591, "tauc_gap_ev": 6.276, "bulk_modulus_gpa": 58.944, "shear_modulus_gpa": 37.935, "electronic_dielectric_constant": 2.5, "hse06_gap_between_levels_at_gamma_ev": 5.946, "failures": [], "structure_from_the_learned_potential": {"cubic_cell_side_angstrom": 10.526, "positions_angstrom": {"Al": [[7.163, 1.313, 2.676], [0.377, 9.692, 1.28], [0.498, 9.596, 8.897], [10.401, 7.06, 6.601], [3.428, 5.37, 9.419], [8.327, 5.569, 3.059], [1.263, 4.221, 6.994], [3.694, 10.461, 8.304], [5.189, 7.318, 6.293], [2.915, 8.316, 0.158], [6.935, 1.318, 7.986], [7.854, 9.074, 1.477], [2.202, 6.903, 7.861], [3.394, 5.561, 5.455], [8.886, 5.124, 8.704], [10.084, 3.928, 1.021], [4.225, 2.603, 6.547], [4.79, 1.748, 3.965]], "O": [[5.635, 0.04, 8.466], [1.853, 0.235, 8.768], [8.328, 2.088, 3.606], [7.774, 0.994, 9.434], [3.281, 9.553, 6.881], [6.978, 4.829, 3.769], [1.037, 5.855, 6.184], [1.615, 2.752, 9.672], [3.281, 6.348, 3.927], [1.132, 2.455, 7.144], [3.027, 3.962, 6.146], [3.125, 7.111, 9.417], [1.248, 7.875, 3.642], [9.228, 2.553, 0.468], [9.502, 4.212, 2.708], [7.205, 8.787, 3.057], [8.098, 10.105, 5.299], [9.337, 6.787, 3.752], [0.736, 7.923, 7.944], [10.176, 10.307, 7.432], [5.271, 5.632, 5.582], [3.422, 2.081, 0.807], [9.992, 8.456, 5.514], [3.276, 4.593, 0.378], [3.482, 1.747, 7.994], [8.173, 8.898, 7.587], [1.17, 3.631, 1.462], [9.174, 8.101, 0.704], [2.001, 5.164, 8.364], [5.685, 2.344, 2.385], [5.931, 8.596, 5.383], [0.477, 2.075, 3.509], [9.854, 9.284, 2.733], [6.123, 0.414, 3.844], [3.205, 7.998, 1.821], [9.802, 4.074, 7.64], [1.757, 0.218, 4.825], [6.159, 7.222, 7.704], [9.756, 3.482, 5.259], [3.544, 9.017, 4.278], [1.243, 8.832, 10.485], [4.029, 9.513, 9.867], [5.346, 3.103, 5.076], [8.869, 6.458, 7.29], [7.775, 6.039, 1.491], [9.715, 5.357, 10.405], [5.751, 2.653, 7.727], [4.866, 4.904, 8.605], [7.478, 4.27, 6.247], [1.532, 0.164, 2.092], [8.07, 0.39, 1.434], [8.209, 1.86, 6.905], [10.058, 0.019, 10.374], [5.695, 3.103, 10.372], [5.529, 0.619, 0.627], [3.477, 6.927, 6.636], [7.49, 4.174, 8.946], [3.17, 1.835, 3.356], [7.962, 6.726, 9.424], [6.67, 8.927, 0.106], [4.191, 0.978, 5.546]], "Si": [[1.749, 1.076, 3.397], [5.011, 2.121, 0.894], [8.779, 3.315, 6.552], [6.314, 4.454, 5.141], [6.8, 9.516, 4.424], [8.687, 6.627, 0.355], [9.125, 9.636, 6.457], [8.823, 1.076, 0.078], [7.679, 7.431, 7.966], [9.677, 2.901, 3.756], [2.372, 3.285, 0.502], [10.205, 8.123, 3.795], [1.866, 1.831, 8.384], [2.862, 7.796, 3.377], [5.951, 3.804, 8.934], [5.629, 9.971, 10.052], [3.166, 10.158, 5.393]]}}, "structure_relaxed_by_dft": {"cubic_cell_side_angstrom": 10.506, "positions_angstrom": {"Al": [[7.148, 1.317, 2.682], [0.363, 9.654, 1.269], [0.493, 9.574, 8.88], [10.372, 7.041, 6.568], [3.419, 5.362, 9.401], [8.31, 5.567, 3.052], [1.257, 4.21, 6.982], [3.685, 10.439, 8.294], [5.172, 7.305, 6.304], [2.911, 8.3, 0.155], [6.926, 1.298, 7.956], [7.847, 9.058, 1.485], [2.187, 6.889, 7.84], [3.384, 5.546, 5.446], [8.873, 5.126, 8.692], [10.071, 3.927, 1.022], [4.218, 2.599, 6.538], [4.774, 1.744, 3.959]], "O": [[5.626, 0.033, 8.438], [1.853, 0.228, 8.76], [8.301, 2.1, 3.619], [7.75, 0.993, 9.417], [3.264, 9.529, 6.872], [6.957, 4.832, 3.754], [1.039, 5.842, 6.167], [1.598, 2.746, 9.661], [3.275, 6.319, 3.913], [1.122, 2.444, 7.127], [3.02, 3.951, 6.138], [3.116, 7.1, 9.392], [1.246, 7.859, 3.624], [9.212, 2.556, 0.468], [9.481, 4.214, 2.705], [7.176, 8.76, 3.053], [8.081, 10.093, 5.281], [9.312, 6.782, 3.767], [0.72, 7.901, 7.921], [10.166, 10.304, 7.423], [5.265, 5.625, 5.589], [3.412, 2.071, 0.8], [9.982, 8.458, 5.502], [3.274, 4.587, 0.381], [3.478, 1.748, 7.986], [8.159, 8.897, 7.566], [1.173, 3.632, 1.48], [9.189, 8.106, 0.71], [1.989, 5.153, 8.353], [5.672, 2.339, 2.383], [5.915, 8.583, 5.396], [0.46, 2.053, 3.482], [9.819, 9.285, 2.737], [6.104, 0.415, 3.845], [3.218, 7.975, 1.808], [9.791, 4.072, 7.634], [1.737, 0.209, 4.821], [6.135, 7.218, 7.722], [9.766, 3.482, 5.253], [3.538, 8.999, 4.263], [1.239, 8.805, 10.456], [4.027, 9.486, 9.848], [5.332, 3.098, 5.063], [8.837, 6.447, 7.249], [7.768, 6.054, 1.486], [9.713, 5.35, 10.39], [5.751, 2.638, 7.701], [4.839, 4.877, 8.569], [7.474, 4.255, 6.227], [1.527, 0.138, 2.082], [8.051, 0.395, 1.439], [8.212, 1.843, 6.889], [10.034, 0.017, 10.35], [5.692, 3.081, 10.344], [5.519, 0.606, 0.626], [3.463, 6.914, 6.619], [7.47, 4.193, 8.93], [3.156, 1.821, 3.349], [7.995, 6.74, 9.401], [6.68, 8.904, 0.104], [4.178, 0.975, 5.54]], "Si": [[1.736, 1.057, 3.384], [5.001, 2.109, 0.891], [8.778, 3.306, 6.54], [6.301, 4.447, 5.129], [6.777, 9.495, 4.422], [8.698, 6.629, 0.358], [9.117, 9.64, 6.44], [8.803, 1.078, 0.079], [7.665, 7.429, 7.947], [9.66, 2.904, 3.749], [2.366, 3.281, 0.509], [10.187, 8.12, 3.792], [1.858, 1.823, 8.373], [2.864, 7.77, 3.363], [5.939, 3.792, 8.909], [5.629, 9.942, 10.027], [3.154, 10.134, 5.383]]}}, "run_times": ["melt and quench on the learned potential PET-MAD-S 1.6, 2 runs (99 atoms): 3,460 to 3,721 s each on 4 vCPUs (Intel Xeon).", "r²SCAN+rVV10 relaxation in VASP, 6 runs (96 to 99 atoms): 230 to 810 s each on 16 vCPUs (AMD EPYC, Intel Xeon).", "r²SCAN response to a field in VASP, 4 runs (96 to 99 atoms): 563 to 1,043 s each on 16 vCPUs (AMD EPYC, Intel Xeon).", "r²SCAN+rVV10 force constants in VASP, 4 runs (96 to 99 atoms): 433 to 552 s each on 16 vCPUs (AMD EPYC, Intel Xeon).", "r²SCAN+rVV10 elastic constants in VASP, 6 runs (96 to 99 atoms): 531 to 950 s each on 16 vCPUs (AMD EPYC, Intel Xeon).", "HSE06 levels in VASP, 4 runs (96 to 99 atoms): 93 to 117 s each on 16 vCPUs (AMD EPYC, Intel Xeon).", "r²SCAN optical spectrum in VASP, 4 runs (96 to 99 atoms): 354 to 503 s each on 16 vCPUs (AMD EPYC, Intel Xeon).", "melt and quench on the learned potential PET-MAD-S 1.6 (with VASP's single points, to correct its pressure), 4 runs (96 atoms): 4,427 to 5,344 s each on 4 vCPUs (AMD EPYC, Intel Xeon)."]}